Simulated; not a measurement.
{"formula": "BiGa2IrO8", "space_group": "Cmmm", "property": "band gap and magnetic moments under pressure", "method": {"name": "r²SCAN, from cells of slightly less and more volume with the shape and atoms relaxed, at 0 K", "program": "The DFT code (and the DFT code for the ground state's spin–orbit coupling)", "known_error": "In our tests of r²SCAN on nine mostly stiff crystals without moments, the gap's dE/d ln V was on average 1.0 eV from the measured one and its dE/dP 7 meV per GPa, though a soft crystal's error per GPa can be many times that, and those tests say nothing of a magnet's slopes."}, "notes": ["The slopes leave out spin–orbit coupling, which can change them.", "The remaining notes are on the crystal's structure and ground state.", "The magnetic orders were compared without spin–orbit coupling, which is strong on Ir, and can change which is lowest.", "r²SCAN can choose the wrong magnetic order, or give one to a crystal that really has none."], "caution": "Some of these results are doubtful; see the notes after them.", "structure": {"cell": {"a": 6.463, "b": 6.55, "c": 6.286}, "sites": [["Bi", "2a", 0, 0, 0], ["Ga", "4l", 0, 0.5, 0.2556], ["Ir", "2d", 0, 0, 0.5], ["O", "4g", 0.3195, 0, 0], ["O", "4h", 0.2997, 0, 0.5], ["O", "8n", 0, 0.1985, 0.2683]], "relaxed_in": "r²SCAN", "starting_structure": "a calculated one from the Alexandria database"}, "values": {"gap_slope_with_pressure_meV_per_GPa": -1.9, "gap_slope_with_log_volume_eV": 0.38, "least_direct_gap_slope_with_log_volume_eV": 0.23, "log_moment_slope_with_log_volume": 0.26, "hydrostatic_bulk_modulus_GPa": 196}, "ground_state": {"method": "r²SCAN", "program": "The DFT code, and the DFT code for spin–orbit coupling, in r²SCAN's locally collinear form", "energy_above_hull_meV_per_atom": 35, "band_gap_eV": 0.55, "band_gap_with_spin_orbit_eV": 0.63, "magnetic_order": "antiferromagnetic"}, "notes_on_the_results": {"notes": ["With 2% less and more volume (steps of 0.02 in ln V), and the shape and atoms relaxed, in the same magnetic order, the pressure changes by +4.16 and −3.70 GPa, which is a bulk modulus of 196 GPa. Each 1% of volume changes a by 0.34%, b by 0.50% and c by 0.15%.", "The r²SCAN gap changes by −6 meV when squeezed and by +9 meV when stretched, so dE/d ln V is 0.38 eV and dE/dP is −1.9 meV per GPa.", "The least direct gap changes by −3 meV when squeezed and by +6 meV when stretched, so its dE/d ln V is 0.23 eV and its dE/dP is −1.2 meV per GPa. The two sides differ, so that slope is rough.", "The integral of the spin density's size, which is 0.16 μB per atom, changes by −0.48% when squeezed and by +0.56% when stretched, so d ln m/d ln V is 0.26.", "A slope of under 1 eV in the volume is within the method's error, so even its sign is unsure.", "The remaining notes are on the crystal's structure and ground state.", "Without a U, the gap in r²SCAN of a compound with moments on an open d shell can be several times too narrow.", "The two runs' gaps are 0.63 eV with the coupling and 0.57 eV without it. The gap with the coupling is given as it stands, so its difference from the ground state's own gap includes the change of PAW data.", "With spin–orbit coupling, Ir's spin density can point many ways within each atom, and r²SCAN has no unique form for that. The run with it takes the locally collinear form, which follows the spin's direction at each point. The gap and Ir's spin can depend strongly on that choice, and on the code. The projected form, which is the DFT code's default and takes only the spin along one axis, tends to give narrower gaps, and the multicollinear form wider ones. None is known to be the most accurate."]}, "run_times": {"this_property": ["r²SCAN relaxation in a fixed cell, 6 runs (24 atoms, 128 k-points, spin-polarised): from 15 s (2 steps) to 26 s (4 steps) on 16 vCPUs (AMD EPYC), summing to 2.2 min.", "r²SCAN single point with band energies, 3 runs (24 atoms, 128 k-points, bands at 46 k-points, spin-polarised): 19 to 23 s each on 16 vCPUs (AMD EPYC), summing to 62 s.", "Together these used 52 vCPU-minutes."]}}